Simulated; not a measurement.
{"material": "Pmn2₁ TaIrTe₄(001) on Fm-3m HfN(100)", "family": "joints between two conductors", "design": {"substrate": "HfN", "film": "TaIrTe4", "fit": 1}, "method": "One abrupt interface between two stoichiometric slabs in vacuum, at 0 K, with the film strained to the substrate. Indices are on the axes of each space group's standard setting. Each crystal was relaxed beforehand in r²SCAN+rVV10 in VASP. The learned potential PET-MAD ranked its faces and endings, and with D3 chose the arrangement, and but for magnetic metals and some other magnets set the film's thinning and inner displacements and each slab's far face, which DFT holds as they are. r²SCAN+rVV10 in our DFT code (PAW, 480 eV, dipole correction) relaxed up to 6 Å on each side of the interface, and the same atoms of each slab alone, for up to three pairs of endings. The values are those of the pair with the highest work of separation less the cost of its two cuts, which is the potential's less what the bare slabs gain in DFT.", "check_against_measurements": {"summary": "The works were compared with published values for 30 pairs. The 6 pairs of solid elements, whose values rest on estimated surface energies, were 0.27 J/m² off (root mean square), but the 24 of a metal on a carbide, nitride or boride, mostly measured as liquid drops and then raised by 28% (the median by which the solid metals' calculated surface energies exceed their liquids' measured surface tensions), were 1.3 J/m² too high on average, and their differences hardly beat predicting none (1.15 against 1.26 J/m²). The work functions of 41 faces, nearly all of elements, were 0.31 eV off, and 0.11 eV too low on average. Works between other compounds, and the distance, are unchecked. About a fifth of the library was added after this comparison: most of its magnets, ordered alloys and semimetals, every crystal of over 24 atoms, and those with Pr, Nd or a noble gas.", "properties": {"work of separation": {"bar": "missed, with an error in a change of 1.18 J/m², against a bar of 0.45 and 1.44 for predicting no change", "least_change_taken_as_resolved": "1.45 J/m²"}, "contact potential": {"bar": "missed, with an error in a change of 0.41 eV, against a bar of 0.30 and 0.82 for predicting no change", "least_change_taken_as_resolved": "0.45 eV"}}}, "warnings": ["Nothing tests how far the two crystals would react in time, or whether this interface could be grown. Other faces, endings or oxygen contents can give very different values."], "caution": "Some of these results are doubtful; see the notes after them.", "substrate": {"formula": "HfN", "space_group": "Fm-3m", "lattice_lengths_A": [4.514, 4.514, 4.514], "face": "(100)", "cells_in_the_ending": 1, "outer_planes_before_relaxing": "HfN, HfN at 2.3 Å", "on_the_relaxed_bare_face": "each element's outermost atom lies at a depth of 0.0 Å for N and 0.2 Å for Hf", "bare_work_function_eV": 2.21}, "film": {"formula": "TaIrTe4", "space_group": "Pmn2_1", "lattice_lengths_A": [3.817, 12.539, 13.399], "face": "(001)", "cells_in_the_ending": 1, "outer_planes_before_relaxing": "Te₂, Te₂ at 0.6 Å, Ta₂Ir₂ at 2.0 Å", "on_the_relaxed_bare_face": "each element's outermost atom lies at a depth of 0.0 Å for Te, 1.9 Å for Ta and 2.0 Å for Ir", "note": "The lattice lengths are the unstrained crystal's, and the bare levels the strained film's.", "bare_work_function_eV": 4.5}, "fit": "3 cells of TaIrTe₄(001) on 14 of HfN(100), with [100] along [051], in 142.6 Å² and 240 atoms; the film is strained by +2.2% and −2.8% in the plane and +0.6% along its normal", "values": {"work_of_separation_J_per_m2": 1.25, "shortest_distance_across_A": 2.88, "contact_potential_eV": 2.29}, "standard_errors": {}, "definitions": {"work_of_separation_J_per_m2": "The energy to part the interface into two relaxed slabs, with the film still strained.", "shortest_distance_across_A": "The shortest distance between an atom of the substrate and one of the film.", "contact_potential_eV": "The film's work function less the substrate's, on the bare faces that join."}, "search": ["the learned potential PET-MAD, with D3's dispersion, relaxed 32 placings, and has a work of separation of 1.24 J/m² for this one", "HfN ends, before relaxing and in one cell of its face, in HfN, HfN at 2.3 Å", "TaIrTe₄ ends, before relaxing and in one cell of its face, in Te₂, Te₂ at 0.6 Å, Ta₂Ir₂ at 2.0 Å"], "other_endings": [], "bonding": "shortest distance across 2.88 Å (Te–Hf, the film's atom first); contacts within 1.17 times their covalent radii and 0.7 Å of both atoms' shortest: Te–Hf 9.8 per nm² at 2.88–3.47 Å", "structure": {"cell_A": [[-9.576, 6.384, 0.0], [-3.192, -12.768, 0.0], [0.0, 0.0, 38.4]], "symbols": "Hf N Hf N Hf N Hf N Hf N Hf N Hf N Hf N Hf N Hf N Hf N Hf N Hf N Hf N Hf N Hf N Hf N Hf N Hf N Hf N Hf N Hf N Hf N Hf N Hf N Hf N Hf N Hf N Hf N Hf N Hf N Hf N Hf N Hf N Hf N Hf N Hf N Hf N Hf N Hf N Hf N Hf N Hf N Hf N Hf N Hf N Hf N Hf N Hf N Hf N Hf N Hf N Hf N Hf N Hf N Hf N Hf N Hf N Hf N Hf N Hf N Hf N Hf N Hf N Hf N Hf N Hf N Hf N Hf N Hf N Hf N Hf N Hf N Hf N Hf N Hf N Hf N Hf N Hf N Hf N Hf N Hf N Hf N Hf N Te Te Te Te Ta Ir Ir Ta Te Te Te Te Te Te Te Te Ta Ir Ir Ta Te Te Te Te Te Te Te Te Ta Ir Ir Ta Te Te Te Te Te Te Te Te Ta Ir Ir Ta Te Te Te Te Te Te Te Te Ta Ir Ir Ta Te Te Te Te Te Te Te Te Ta Ir Ir Ta Te Te Te Te", "substrate_atoms": 168, "positions_from_the_learned_potential_A": [[-7.98, -4.79, 7.04], [-9.57, -6.38, 6.84], [-9.57, -6.38, 9.2], [-7.98, -4.79, 9.18], [-7.98, -4.79, 11.45], [-9.58, -6.38, 11.45], [-9.57, -6.38, 13.72], [-7.98, -4.79, 13.67], [-7.99, -4.78, 15.94], [-9.57, -6.39, 16.0], [-9.56, -6.39, 18.18], [-7.98, -4.77, 18.22], [-7.98, -1.6, 7.04], [-9.57, -3.19, 6.84], [-9.57, -3.19, 9.2], [-7.98, -1.6, 9.18], [-7.98, -1.6, 11.45], [-9.58, -3.19, 11.45], [-9.58, -3.19, 13.73], [-7.98, -1.59, 13.67], [-7.99, -1.59, 15.93], [-9.58, -3.19, 16.04], [-9.58, -3.19, 18.23], [-8.01, -1.59, 18.17], [-7.98, 1.6, 7.04], [-9.57, -0.0, 6.84], [-9.57, -0.0, 9.2], [-7.98, 1.6, 9.18], [-7.98, 1.6, 11.45], [-9.58, -0.0, 11.45], [-9.58, 0.0, 13.73], [-7.98, 1.6, 13.67], [-7.98, 1.6, 15.94], [-9.58, 0.01, 16.01], [-9.59, 0.01, 18.19], [-7.98, 1.6, 18.19], [-7.98, 4.79, 7.04], [-9.57, 3.19, 6.84], [-9.57, 3.19, 9.2], [-7.98, 4.79, 9.18], [-7.98, 4.79, 11.45], [-9.58, 3.19, 11.45], [-9.58, 3.19, 13.73], [-7.98, 4.79, 13.67], [-7.97, 4.78, 15.94], [-9.58, 3.2, 16.05], [-9.58, 3.22, 18.23], [-7.98, 4.78, 18.19], [-4.78, -7.98, 7.04], [-6.38, -9.58, 6.84], [-6.38, -9.58, 9.2], [-4.78, -7.98, 9.18], [-4.79, -7.98, 11.45], [-6.38, -9.58, 11.45], [-6.39, -9.57, 13.73], [-4.79, -7.98, 13.67], [-4.79, -7.98, 15.94], [-6.38, -9.57, 16.02], [-6.38, -9.55, 18.2], [-4.78, -7.97, 18.19], [-4.78, -4.79, 7.04], [-6.38, -6.38, 6.84], [-6.38, -6.38, 9.2], [-4.78, -4.79, 9.18], [-4.79, -4.79, 11.45], [-6.38, -6.38, 11.45], [-6.38, -6.38, 13.74], [-4.79, -4.79, 13.67], [-4.79, -4.79, 15.94], [-6.38, -6.38, 16.05], [-6.39, -6.36, 18.21], [-4.8, -4.79, 18.2], [-4.78, -1.6, 7.04], [-6.38, -3.19, 6.84], [-6.38, -3.19, 9.2], [-4.78, -1.6, 9.18], [-4.79, -1.6, 11.45], [-6.38, -3.19, 11.45], [-6.39, -3.19, 13.73], [-4.79, -1.59, 13.67], [-4.78, -1.59, 15.93], [-6.39, -3.18, 16.04], [-6.39, -3.18, 18.18], [-4.77, -1.59, 18.18], [-4.78, 1.6, 7.04], [-6.38, -0.0, 6.84], [-6.38, -0.0, 9.2], [-4.78, 1.6, 9.18], [-4.79, 1.6, 11.45], [-6.38, 0.0, 11.45], [-6.38, 0.0, 13.73], [-4.79, 1.6, 13.68], [-4.79, 1.6, 15.95], [-6.38, 0.0, 16.04], [-6.39, -0.0, 18.2], [-4.78, 1.59, 18.21], [-7.98, -7.98, 7.04], [-6.38, 3.19, 6.84], [-6.38, 3.19, 9.2], [-7.98, -7.98, 9.18], [-7.98, -7.98, 11.45], [-6.38, 3.19, 11.45], [-6.39, 3.19, 13.73], [-7.98, -7.98, 13.67], [-7.98, -7.98, 15.94], [-6.38, 3.19, 16.05], [-6.38, 3.17, 18.24], [-7.98, -7.98, 18.19], [-11.17, -1.6, 7.04], [-3.19, -9.58, 6.84], [-3.19, -9.58, 9.2], [-11.17, -1.6, 9.18], [-11.17, -1.6, 11.45], [-3.19, -9.58, 11.45], [-3.19, -9.57, 13.73], [-11.17, -1.59, 13.67], [-11.17, -1.6, 15.95], [-3.19, -9.58, 16.02], [-3.18, -9.59, 18.18], [-11.17, -1.6, 18.22], [-1.59, -4.79, 7.04], [-3.19, -6.38, 6.84], [-3.19, -6.38, 9.2], [-1.59, -4.79, 9.18], [-1.6, -4.79, 11.45], [-3.19, -6.38, 11.45], [-3.19, -6.38, 13.73], [-1.6, -4.79, 13.67], [-1.6, -4.79, 15.94], [-3.19, -6.39, 16.05], [-3.2, -6.41, 18.22], [-1.6, -4.79, 18.19], [-1.59, -1.6, 7.04], [-3.19, -3.19, 6.84], [-3.19, -3.19, 9.2], [-1.59, -1.6, 9.18], [-1.6, -1.6, 11.45], [-3.19, -3.19, 11.45], [-3.19, -3.19, 13.72], [-1.6, -1.59, 13.67], [-1.61, -1.59, 15.94], [-3.19, -3.19, 16.01], [-3.19, -3.2, 18.18], [-1.6, -1.59, 18.2], [-4.78, -11.17, 7.04], [-3.19, -0.0, 6.84], [-3.19, -0.0, 9.2], [-4.78, -11.17, 9.18], [-4.79, -11.17, 11.45], [-3.19, 0.0, 11.45], [-3.19, 0.0, 13.72], [-4.79, -11.17, 13.67], [-4.8, -11.17, 15.93], [-3.19, 0.0, 16.04], [-3.19, 0.0, 18.26], [-4.81, -11.18, 18.17], [-11.17, -4.79, 7.04], [-12.76, -6.38, 6.84], [-12.77, -6.38, 9.2], [-11.17, -4.79, 9.18], [-11.17, -4.79, 11.45], [0.0, 0.0, 11.45], [-0.0, -0.0, 13.73], [-11.17, -4.79, 13.66], [-11.16, -4.79, 15.92], [-3.19, -12.77, 16.03], [-9.57, 6.38, 18.17], [-11.14, -4.8, 18.15], [-11.36, -2.35, 31.56], [-1.88, -1.43, 31.54], [-5.02, -10.37, 31.1], [-5.05, -2.95, 30.97], [-3.72, -8.17, 29.67], [-3.82, -0.92, 29.72], [-10.5, -0.77, 29.56], [-1.01, 0.11, 29.57], [-2.89, -3.0, 28.34], [-2.92, -10.46, 28.15], [-2.84, -6.6, 27.72], [-2.96, 0.65, 27.69], [-4.3, -1.61, 24.81], [-4.15, -8.87, 24.78], [-1.07, -0.03, 24.49], [-10.57, -1.03, 24.23], [-2.28, -2.19, 23.02], [-11.82, -3.02, 22.92], [-5.12, -3.23, 22.82], [-4.97, -10.61, 22.94], [-3.21, -7.28, 21.53], [-3.13, 0.06, 21.38], [-3.19, -3.7, 21.07], [-3.18, -10.91, 20.94], [-8.17, -4.48, 31.56], [-8.27, 2.82, 31.54], [-11.4, -6.12, 31.1], [-1.85, -5.08, 30.97], [-10.11, -3.92, 29.67], [-10.2, 3.34, 29.72], [-7.31, -2.9, 29.56], [-7.39, 4.36, 29.57], [-9.27, 1.26, 28.34], [-9.3, -6.21, 28.15], [-9.22, -2.35, 27.72], [-9.34, 4.91, 27.69], [-1.09, -3.79, 24.89], [-10.56, -4.6, 24.75], [-7.48, 4.36, 24.38], [-7.38, -3.16, 24.23], [-8.72, 2.17, 22.98], [-8.64, -5.16, 22.93], [-1.93, -5.33, 22.83], [-11.62, -6.13, 22.86], [-9.55, -3.09, 21.5], [-9.58, 4.36, 21.36], [-9.55, 0.52, 21.08], [-9.61, -6.77, 21.06], [-4.98, -6.61, 31.56], [-5.07, 0.69, 31.54], [-8.21, -8.24, 31.1], [-8.24, -0.83, 30.97], [-6.91, -6.04, 29.67], [-7.01, 1.21, 29.72], [-4.11, -5.03, 29.56], [-4.2, 2.23, 29.57], [-6.08, -0.87, 28.34], [-6.11, -8.34, 28.15], [-6.03, -4.48, 27.72], [-6.15, 2.78, 27.69], [-7.46, 0.53, 24.82], [-7.36, -6.72, 24.79], [-4.24, 2.17, 24.37], [-4.2, -5.29, 24.23], [-5.53, 0.02, 22.94], [-5.45, -7.3, 22.94], [-8.3, -1.08, 22.81], [-8.3, -8.32, 22.9], [-6.39, -5.27, 21.52], [-6.38, 2.32, 21.37], [-6.4, -1.61, 21.02], [-6.37, -9.06, 21.12]], "relaxed_positions_A": [[-7.98, -4.79, 7.04], [-9.57, -6.38, 6.84], [-9.57, -6.38, 9.2], [-7.98, -4.79, 9.18], [-7.98, -4.79, 11.45], [-9.58, -6.38, 11.45], [-9.57, -6.38, 13.74], [-7.98, -4.78, 13.65], [-7.98, -4.78, 15.93], [-9.57, -6.38, 15.99], [-9.57, -6.37, 18.15], [-7.98, -4.77, 18.2], [-7.98, -1.6, 7.04], [-9.57, -3.19, 6.84], [-9.57, -3.19, 9.2], [-7.98, -1.6, 9.18], [-7.98, -1.6, 11.45], [-9.58, -3.19, 11.45], [-9.58, -3.19, 13.75], [-7.98, -1.6, 13.66], [-7.99, -1.58, 15.93], [-9.57, -3.18, 16.04], [-9.57, -3.18, 18.21], [-8.01, -1.59, 18.17], [-7.98, 1.6, 7.04], [-9.57, -0.0, 6.84], [-9.57, -0.0, 9.2], [-7.98, 1.6, 9.18], [-7.98, 1.6, 11.45], [-9.58, 0.0, 11.45], [-9.58, 0.01, 13.75], [-7.98, 1.6, 13.66], [-7.98, 1.61, 15.93], [-9.58, 0.01, 16.02], [-9.58, 0.02, 18.18], [-7.99, 1.61, 18.18], [-7.98, 4.79, 7.04], [-9.57, 3.19, 6.84], [-9.57, 3.19, 9.2], [-7.98, 4.79, 9.18], [-7.98, 4.79, 11.45], [-9.58, 3.19, 11.45], [-9.58, 3.19, 13.75], [-7.98, 4.79, 13.65], [-7.97, 4.78, 15.93], [-9.58, 3.2, 16.07], [-9.58, 3.23, 18.24], [-7.98, 4.79, 18.18], [-4.78, -7.98, 7.04], [-6.38, -9.58, 6.84], [-6.38, -9.58, 9.2], [-4.78, -7.98, 9.18], [-4.79, -7.98, 11.45], [-6.38, -9.58, 11.45], [-6.38, -9.57, 13.75], [-4.79, -7.98, 13.66], [-4.79, -7.98, 15.94], [-6.39, -9.57, 16.03], [-6.37, -9.54, 18.21], [-4.78, -7.97, 18.2], [-4.78, -4.79, 7.04], [-6.38, -6.38, 6.84], [-6.38, -6.38, 9.2], [-4.78, -4.79, 9.18], [-4.79, -4.79, 11.45], [-6.38, -6.38, 11.45], [-6.38, -6.38, 13.75], [-4.78, -4.78, 13.66], [-4.79, -4.78, 15.93], [-6.38, -6.38, 16.06], [-6.38, -6.34, 18.22], [-4.8, -4.78, 18.18], [-4.78, -1.6, 7.04], [-6.38, -3.19, 6.84], [-6.38, -3.19, 9.2], [-4.78, -1.6, 9.18], [-4.79, -1.6, 11.45], [-6.38, -3.19, 11.45], [-6.38, -3.19, 13.75], [-4.79, -1.59, 13.66], [-4.78, -1.58, 15.93], [-6.38, -3.18, 16.05], [-6.39, -3.16, 18.2], [-4.77, -1.58, 18.18], [-4.78, 1.6, 7.04], [-6.38, -0.0, 6.84], [-6.38, -0.0, 9.2], [-4.78, 1.6, 9.18], [-4.79, 1.6, 11.45], [-6.38, 0.0, 11.45], [-6.38, 0.0, 13.76], [-4.79, 1.6, 13.66], [-4.78, 1.59, 15.94], [-6.38, 0.01, 16.07], [-6.39, -0.0, 18.21], [-4.78, 1.6, 18.2], [-7.98, -7.98, 7.04], [-6.38, 3.19, 6.84], [-6.38, 3.19, 9.2], [-7.98, -7.98, 9.18], [-7.98, -7.98, 11.45], [-6.38, 3.19, 11.45], [-6.39, 3.19, 13.75], [-7.98, -7.98, 13.66], [-7.98, -7.98, 15.93], [-6.38, 3.19, 16.04], [-6.39, 3.18, 18.22], [-7.98, -7.98, 18.18], [-11.17, -1.6, 7.04], [-3.19, -9.58, 6.84], [-3.19, -9.58, 9.2], [-11.17, -1.6, 9.18], [-11.17, -1.6, 11.45], [-3.19, -9.58, 11.45], [-3.19, -9.57, 13.75], [-11.17, -1.59, 13.66], [-11.17, -1.6, 15.93], [-3.19, -9.58, 16.04], [-3.18, -9.59, 18.19], [-11.17, -1.6, 18.2], [-1.59, -4.79, 7.04], [-3.19, -6.38, 6.84], [-3.19, -6.38, 9.2], [-1.59, -4.79, 9.18], [-1.6, -4.79, 11.45], [-3.19, -6.38, 11.45], [-3.19, -6.38, 13.75], [-1.6, -4.79, 13.66], [-1.59, -4.78, 15.93], [-3.19, -6.38, 16.06], [-3.2, -6.4, 18.21], [-1.6, -4.78, 18.18], [-1.59, -1.6, 7.04], [-3.19, -3.19, 6.84], [-3.19, -3.19, 9.2], [-1.59, -1.6, 9.18], [-1.6, -1.6, 11.45], [-3.19, -3.19, 11.45], [-3.19, -3.18, 13.75], [-1.59, -1.59, 13.66], [-1.61, -1.59, 15.93], [-3.19, -3.19, 16.02], [-3.19, -3.2, 18.17], [-1.61, -1.58, 18.18], [-4.78, -11.17, 7.04], [-3.19, -0.0, 6.84], [-3.19, -0.0, 9.2], [-4.78, -11.17, 9.18], [-4.79, -11.17, 11.45], [-3.19, 0.0, 11.45], [-3.19, 0.0, 13.74], [-4.79, -11.17, 13.66], [-4.8, -11.17, 15.93], [-3.19, 0.01, 16.06], [-3.19, 0.01, 18.3], [-4.82, -11.17, 18.17], [-11.17, -4.79, 7.04], [-12.76, -6.38, 6.84], [-12.77, -6.38, 9.2], [-11.17, -4.79, 9.18], [-11.17, -4.79, 11.45], [0.0, 0.0, 11.45], [-0.0, -0.0, 13.75], [-11.17, -4.79, 13.65], [-11.16, -4.78, 15.92], [-3.19, -12.76, 16.04], [-9.57, 6.38, 18.16], [-11.14, -4.79, 18.13], [-11.34, -2.46, 31.57], [-1.86, -1.55, 31.55], [-4.99, -10.48, 31.11], [-5.02, -3.07, 30.98], [-3.7, -8.28, 29.68], [-3.8, -1.03, 29.72], [-10.48, -0.89, 29.56], [-0.99, -0.01, 29.57], [-2.87, -3.11, 28.34], [-2.9, -10.58, 28.16], [-2.82, -6.72, 27.73], [-2.94, 0.54, 27.7], [-4.38, -1.55, 24.52], [-4.12, -9.0, 24.74], [-1.04, -0.2, 24.43], [-10.54, -1.14, 24.24], [-2.24, -2.4, 23.01], [-11.75, -3.12, 22.92], [-5.08, -3.43, 22.76], [-4.86, -10.79, 22.92], [-3.18, -7.42, 21.53], [-3.19, -0.03, 21.41], [-3.15, -3.88, 21.03], [-3.12, -10.97, 20.9], [-8.15, -4.59, 31.57], [-8.24, 2.71, 31.55], [-11.38, -6.23, 31.11], [-1.83, -5.19, 30.98], [-10.08, -4.03, 29.68], [-10.18, 3.23, 29.72], [-7.28, -3.01, 29.56], [-7.37, 4.25, 29.57], [-9.25, 1.15, 28.34], [-9.28, -6.32, 28.16], [-9.2, -2.46, 27.73], [-9.32, 4.8, 27.7], [-1.09, -3.94, 24.9], [-10.52, -4.71, 24.73], [-7.49, 4.26, 24.39], [-7.3, -3.23, 24.2], [-8.61, 2.05, 22.98], [-8.57, -5.2, 22.9], [-1.91, -5.48, 22.85], [-11.55, -6.23, 22.81], [-9.5, -3.15, 21.51], [-9.59, 4.27, 21.35], [-9.54, 0.43, 21.08], [-9.55, -6.74, 21.0], [-4.96, -6.72, 31.57], [-5.05, 0.58, 31.55], [-8.18, -8.36, 31.11], [-8.22, -0.94, 30.98], [-6.89, -6.16, 29.68], [-6.99, 1.1, 29.72], [-4.09, -5.14, 29.56], [-4.18, 2.12, 29.57], [-6.06, -0.98, 28.34], [-6.09, -8.45, 28.16], [-6.01, -4.59, 27.73], [-6.13, 2.67, 27.7], [-7.52, 0.42, 24.9], [-7.33, -6.78, 24.76], [-4.19, 2.2, 24.33], [-4.17, -5.41, 24.23], [-5.76, 0.4, 22.86], [-5.41, -7.37, 22.92], [-8.29, -1.16, 22.82], [-8.41, -8.29, 22.89], [-6.34, -5.39, 21.46], [-6.5, 2.43, 21.19], [-6.32, -1.63, 21.08], [-6.37, -9.17, 21.21]], "largest_force_eV_per_A": 0.069}, "notes_on_the_results": {"warnings": ["TaIrTe₄ has few states at its Fermi level, which its faces, strain or doping can therefore move, and it's calculated without spin–orbit coupling."]}, "run_times": ["structure search with the learned potential PET-MAD and D3 (240 atoms): 232 s on 16 vCPUs (AMD EPYC).", "r²SCAN+rVV10 relaxation of a slab in our DFT code, 3 runs (72 to 240 atoms): 129 to 2,764 s each on 16 vCPUs (AMD EPYC).", "r²SCAN+rVV10 single point of a slab in our DFT code (240 atoms): 882 s on 60 vCPUs (AMD EPYC).", "r²SCAN+rVV10 single point of a slab in our DFT code, 2 runs (72 to 168 atoms): 140 to 634 s each on 16 vCPUs (AMD EPYC, Intel Xeon)."]}